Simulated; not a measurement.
{"formula": "KZn2TlSb2", "space_group": "P-3m1", "property": "Mössbauer parameters", "of": {"nucleus": "121Sb"}, "method": {"name": "r²SCAN+rVV10", "program": "dft", "known_error": "In our tests its isomer shifts missed 16 measured ones by 0.5 mm/s on average, and its quadrupole couplings missed 83 measured ones of various elements, three of them Sb's, by 10% in the median."}, "notes": ["The parameters are for atoms at rest. Velocities are for the γ ray of 37.13 keV. The coupling is eQVzz, for the ground level's tabulated quadrupole moment Q of −543 mb (Stone, IAEA, INDC(NDS)-0833, 2021).", "The isomer shift is against InSb, from the density at the nucleus by a straight line that is fitted to the measured shifts of 16 sites. In our tests that line put InSb itself at +0.47 mm/s, and not at zero. How well it ranks similar crystals hasn't been tested.", "Spin–orbit coupling is left out, which can move the gradients at and beside Tl and Sb. In our tests it moved some heavy elements' by next to nothing, and Bi's in Bi₂Se₃ by over half.", "The remaining notes are on the crystal's structure and ground state.", "Without spin–orbit coupling, a narrow gap in r²SCAN+rVV10 of a compound of Sb, Te, Hg or Tl can be too wide as well as too narrow.", "With spin–orbit coupling a gap in r²SCAN+rVV10 is usually too narrow, so it needn't be nearer the real one than the gap without."], "structure": {"cell": {"a": 4.497, "c": 10.15}, "sites": [["K", "1a", 0, 0, 0], ["Zn", "2d", "1/3", "2/3", 0.2638], ["Tl", "1b", 0, 0, 0.5], ["Sb", "2d", "1/3", "2/3", 0.7449]], "relaxed_in": "r²SCAN+rVV10", "starting_structure": "a calculated one from the Alexandria database"}, "values": {"sites": {"Sb": {"isomer_shift_mm_per_s": 0.9, "quadrupole_coupling_mm_per_s": 1.71, "Vzz_1e21_V_per_m2": -3.9, "asymmetry": 0, "Vzz_axis": "along c"}}}, "ground_state": {"method": "r²SCAN+rVV10", "program": "dft", "energy_above_hull_meV_per_atom": 17, "magnetic_order": "none"}, "notes_on_the_results": {"notes": ["By Löwdin's projections, Sb's valence shell holds 1.74 s and 4.33 p electrons, of which the p orbital along the axis of Vzz holds 1.47 electrons, and the two across it 1.43 each on average. These counts move charge from anions to cations, so they compare only between sites with like neighbours, and to about 0.03 electron. In our tests an imbalance of under 0.2 electron followed the gradient poorly. In a few test crystals an s electron was worth about −19 mm/s of shift, and a p electron +1."]}, "run_times": {"this_property": ["r²SCAN+rVV10 single point with electric field gradients (6 atoms, 243 k-points): 9 s on 4 vCPUs (AMD EPYC).", "r²SCAN+rVV10 single point (6 atoms, 243 k-points): 8 s on 4 vCPUs (AMD EPYC).", "Together these used 68 vCPU-seconds."]}}